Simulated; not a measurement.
{"formula": "CuGaO2", "space_group": "Pna2_1", "property": "lattice thermal conductivity", "of": {"temperature_K": 300}, "method": {"name": "the phonons' Boltzmann equation by relaxation times, with three-phonon and isotope scattering, and wave-like tunnelling between branches, on forces from r²SCAN", "program": "The DFT code and phono3py 4.13, with our own scripts for the force constants", "known_error": "In our tests near 300 K, some in PBEsol, crystals that were too anharmonic for this method or had imaginary modes came out at 0.3 to 4 times the measured value."}, "notes": ["The crystal is taken as perfectly ordered, and any mixing of its elements on one kind of site, as in a solid solution, would usually lower the conductivity, and greatly if their masses differ widely.", "Wavevectors q are in the reciprocal axes of the conventional cell.", "The remaining notes are on the crystal's structure and ground state.", "r²SCAN binds monovalent Cu in oxides too weakly against divalent Cu and the metal, by about 0.1 eV for each Cu atom in our test against measurement. So it makes Cu₂O unstable against CuO and Cu, though the real one is stable.", "r²SCAN puts Cu's and Ag's filled d levels too high, so such a compound's gap is typically 0.8 to 1.5 eV too narrow, and can close."], "caution": "Some of these results are doubtful; see the notes after them.", "values": {"conductivity_W_per_m_K": null}, "structure": {"cell": {"a": 5.5, "b": 6.618, "c": 5.236}, "sites": [["Cu", "4a", 0.0133, 0.1201, 0], ["Ga", "4a", 0.0799, 0.6229, -0.0384], ["O", "4a", 0.0584, 0.6032, 0.6083], ["O", "4a", 0.1001, 0.1548, 0.5669]], "relaxed_in": "r²SCAN", "starting_structure": "a calculated one from the Materials Project"}, "ground_state": {"method": "r²SCAN", "program": "dft", "energy_above_hull_meV_per_atom": 174, "magnetic_order": "none"}, "notes_on_the_results": {"notes": ["The conductivity isn't settled, since the fitted force constants give imaginary phonons, among them a long sound wave of 3i cm⁻¹ at q = (0, 1/7, 0) (in the Brillouin zone of Pna2_1), moving the atoms mostly along c, with 42% of its kinetic energy on Cu, 40% on Ga and 18% on O, which may be the fit's error or a real instability.", "With the imaginary modes simply left out, phono3py gives 0.68 W/(m K) at 300 K, as a mean over directions, with principal values from 0.54 to 0.93. That is by relaxation times and tunnelling, and without four-phonon scattering. It may be far off, and counts as no value. In our test in DFT, five real crystals with modes of up to 110i cm⁻¹ came out at 0.3 to 1.9 times their measured conductivities.", "A separate calculation of its harmonic spectrum, by frozen waves, found no imaginary mode at its own wavevectors.", "The remaining notes are on the crystal's structure and ground state.", "The crystal lies 174 meV per atom above another structure of this formula, one from the Materials Project in space group R-3m."]}, "run_times": {"this_property": ["Drawing of randomly displaced supercells: 3 s on 4 vCPUs (AMD EPYC).", "r²SCAN single point, 90 runs: from 10 s (48 atoms, 12 k-points) to 72 s (80 atoms, 18 k-points) on 16 vCPUs (AMD EPYC), summing to 32 min.", "r²SCAN DFPT permittivity and Born charges with their ground state (16 atoms, 200 k-points, further k-points of its own for the field's response): 2.1 min on 16 vCPUs (AMD EPYC).", "phono3py, harmonic phonons, after a fit of force constants to given forces (16 atoms, 441 q-points): 73 s on 16 vCPUs (AMD EPYC).", "phono3py, phonon Boltzmann transport by relaxation times with three-phonon scattering, after a fit of force constants to given forces (16 atoms, 441 q-points): 2.3 min on 16 vCPUs (AMD EPYC).", "Together these used 10 vCPU-hours."]}}